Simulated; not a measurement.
{"material": "amorphous Tm₀.₇Sr₀.₃O₁.₃₅ on GaN", "family": "amorphous insulators on GaN and silicon carbide", "design": {"channel": "GaN", "host": "Tm", "guest": "Sr", "share": 0.3, "nitrogen": 0}, "what": "band alignment of amorphous Tm₀.₇Sr₀.₃O₁.₃₅ on GaN(0001)", "method": "The line-up is the mean of 10 stacks in r²SCAN, and the insulator's edges are the median of 6 vibrating cells in dielectric-dependent PBE0. All were quenched with the learned potential PET-MAD. The channel's edges are HSE06's, with spin–orbit coupling. The code is our DFT code, but for the channel's lattice and spin–orbit shift and the permittivity, which are VASP's. The interfaces are abrupt, with no interlayer. A stack has a gap if r²SCAN gives it over 0.3 eV at its one k-point. The others are averaged in, and the barriers are unsound if they are the majority. The optical permittivity is from r²SCAN in VASP.", "check_against_measurements": {"summary": "Barriers for holes were compared with 18 photoemission values from three groups, mostly of simple oxides on GaN. A change of insulator within one group's values was 0.63 eV off, against 1.03 eV for predicting no change, but among the metal oxides alone it was hardly better than predicting no change. Barriers for electrons failed the same check (1.6 eV off, no better than no change), and oxynitrides, the interface's own dipole and the other properties are unchecked.", "properties": {"barrier for holes": {"bar": "missed, with an error in a change of 0.63 eV, where 0.5 was allowed and predicting no change gives 1.03", "least_change_taken_as_resolved": "0.65 eV"}}, "failed": {"barrier for electrons": "an error in a change of 1.63 eV, against a bar of 0.50 and 1.60 for predicting no change"}}, "caveats": ["The learned potential treated Tm as Lu. DFT has Tm with its 4f shell in the core, so the edges leave out any 4f levels.", "The hybrid's gaps of these glasses can miss those of real films by about 2 eV either way. Silica's is 9.9 eV against a measured 8.9 (Afanas'ev and Stesmans, 2000), and MgO's barriers on GaN are 2.3 eV for holes and 0.1 for electrons, against a measured 1.2 and 2.8 (Supardan and colleagues, 2019)."], "caution": "Some of these results are doubtful; see the notes after them.", "percent_of_stacks_with_a_gap": 100.0, "channel_gap_ev": 3.154, "values": {"electron_barrier_ev": 1.682, "hole_barrier_ev": 0.454, "insulator_gap_ev": 5.29, "density_g_cm3": 7.298, "optical_permittivity": 3.505}, "standard_errors_of_sampling": {"electron_barrier_ev": 0.157, "hole_barrier_ev": 0.163, "insulator_gap_ev": 0.108, "density_g_cm3": 0.022, "optical_permittivity": 0.011}, "definitions": "The barrier for holes is the channel's valence edge less the insulator's, and that for electrons is the insulator's conduction edge less the channel's. By our own rule, the glass's valence edge passes over one filled level for every 20 anions, which in oxides usually puts it 0.2 to 0.7 eV under the highest, and with nitrogen can put it further. Its conduction edge passes over up to as many empty levels that are spread over fewer than ten atoms.", "notes_on_the_results": {"known_limit": "Against 12 measured cases on GaN and SiC, ten of this method's conduction edges were within about 0.8 eV, as often high as low. MgO's was about 3 eV too low, and that of an oxide of Al and Ti 1.5 eV too high. So a change in the barrier for electrons between insulators was no better than predicting none. Where our DFT code holds a lanthanide's 4f shell in the core, it uses pslibrary's PAW files with an added f projector. That projector was set by agreement with VASP, so a repeat in VASP isn't wholly independent. "}, "run_times": ["r²SCAN and HSE06 on the channel's crystal in our DFT code (4 atoms): 11 s on 16 vCPUs (Intel Xeon).", "melt, quench and vibrations of the glass with PET-MAD, 6 runs (101 atoms): 1,858 to 2,205 s each on 4 vCPUs (AMD EPYC).", "r²SCAN relaxation of the glass in our DFT code, 6 runs (101 atoms): 130 to 742 s each on 16 vCPUs (AMD EPYC, Intel Xeon).", "levels of the glass in our DFT code, once with HSE06 and twice with dielectric-dependent PBE0, 6 runs (101 atoms): 236 to 403 s each on 16 vCPUs (AMD EPYC, Intel Xeon).", "melt and quench of the insulator on the channel with PET-MAD, 10 runs (278 atoms): 1,214 to 5,338 s each on 16 vCPUs (AMD EPYC, Intel Xeon).", "r²SCAN relaxation of the stack in our DFT code, 10 runs (368 atoms): 481 to 932 s each on 16 vCPUs (AMD EPYC, Intel Xeon)."]}